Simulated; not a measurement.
{"formula": "Rh2ZnSn2", "space_group": "P4/mbm", "property": "electric field gradients and quadrupole couplings", "method": {"name": "r²SCAN", "program": "dft", "known_error": "In our tests on 74 crystals, 83 quadrupole couplings of various elements lay typically 10% from the measured ones, and within 25% four times in five, though small ones can be far off."}, "notes": ["The gradients are for atoms at rest. Vzz is the tensor's principal value of largest size. A coupling is the size of eQVzz/h, for the isotope's tabulated quadrupole moment Q (Stone, IAEA, INDC(NDS)-0833, 2021).", "Spin–orbit coupling is left out, which can move the gradients at and beside Sn. In our tests it moved some heavy elements' by next to nothing, and Bi's in Bi₂Se₃ by over half."], "caution": "Some of these results are doubtful; see the notes after them.", "structure": {"cell": {"a": 6.982, "c": 3.574}, "sites": [["Rh", "4g", 0.1494, 0.6494, 0], ["Zn", "2a", 0, 0, 0], ["Sn", "4h", 0.3472, 0.8472, 0.5]], "relaxed_in": "r²SCAN", "starting_structure": "a calculated one from the Alexandria database"}, "values": {"sites": {"Rh": {"Vzz_1e21_V_per_m2": -3.28, "asymmetry": 0.4}, "Zn": {"Vzz_1e21_V_per_m2": 9.77, "asymmetry": 0.0, "Vzz_axis": "along c", "isotope": "67Zn", "quadrupole_coupling_size_MHz": 28.8, "highest_NQR_line_MHz": 8.65}, "Sn": {"Vzz_1e21_V_per_m2": 11.5, "asymmetry": 0.26}}}, "ground_state": {"method": "r²SCAN", "program": "dft", "energy_above_hull_meV_per_atom": 112, "magnetic_order": "none"}, "notes_on_the_results": {"notes": ["At Rh and Sn, a coarser mesh of k-points may change the gradient by up to a quarter, or by 0.04 × 10²¹ V/m² where it is small."]}, "run_times": {"this_property": ["r²SCAN single point with electric field gradients (10 atoms, 2,268 k-points): 27 s on 16 vCPUs (Intel Xeon).", "r²SCAN single point with electric field gradients (10 atoms, 1,078 k-points): 46 s on 4 vCPUs (Intel Xeon).", "Together these used 10 vCPU-minutes."]}}